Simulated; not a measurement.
{"formula": "TaNb4Ir5", "space_group": "P4/mmm", "property": "Bader charges", "method": {"name": "r²SCAN, with Bader's analysis of the density", "program": "our DFT code", "known_error": "In our tests on over 100 crystals, our DFT code's and VASP's mean charges of an element differed by 0.01 e in the median, and by about 0.3 e at most, in perchlorates, where our DFT code's match a calculation with all the electrons."}, "notes": ["A Bader charge is not an oxidation state: in a salt it's usually smaller, and in an alloy it also counts how the atoms share the space.", "Our own script averages the atoms' charges, and gives any maximum of the density on a bond between two like atoms of a non-metal or metalloid to those atoms.", "Electrons between the atoms, as in an electride, count as an atom's unless the density has a maximum there.", "The values leave out spin–orbit coupling."], "values": {"mean_charges_e": {"Ta": 1.33, "Nb": 1.22, "Ir": -1.24}, "mean_basin_volumes_Å3": {"Ta": 12.6, "Nb": 12.7, "Ir": 19.0}}, "structure": {"cell": {"a": 2.865, "c": 19.305}, "sites": [["Ta", "1a", 0, 0, 0], ["Nb", "2g", 0, 0, 0.2], ["Nb", "2g", 0, 0, 0.3999], ["Ir", "1d", 0.5, 0.5, 0.5], ["Ir", "2h", 0.5, 0.5, 0.0984], ["Ir", "2h", 0.5, 0.5, 0.3]], "relaxed_in": "r²SCAN", "starting_structure": "a calculated one from the Alexandria database"}, "ground_state": {"method": "r²SCAN", "program": "our DFT code", "energy_above_hull_meV_per_atom": 13, "magnetic_order": "none"}, "run_times": {"this_property": ["Our DFT code, r²SCAN single point with Bader charges (10 atoms, 576 k-points): 24 s on 4 vCPUs (AMD EPYC)."]}}